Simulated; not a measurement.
{"about": "The threshold displacement energy is the least kinetic energy that one atom of a crystal has to be given for a defect to be left behind. It decides which ions and electrons damage the crystal in plasma etching, ion implantation and electron microscopy, and it depends strongly on the direction of the kick.", "case": "Al, bonded to 6 F, in AlF3 (α-AlF₃ structure), kicked in one direction (random direction 4, along [1 −0.14 −0.86 −0.18], 22° from pointing at a bonded neighbour)", "series": ["Displacing Al, bonded to 6 F, in AlF3 (α-AlF₃ structure), as the kick's direction (indexed in hexagonal axes) changes", "Displacing an atom A, bonded to 6 X, in crystals AX3 of the α-AlF₃ structure, with the kick's direction fixed (random direction 4, along [1 −0.14 −0.86 −0.18], 22° from pointing at a bonded neighbour), as the crystal changes"], "method": "Born–Oppenheimer molecular dynamics in r²SCAN, in VASP (plane waves to 450 eV, the PAW files Al_GW, F_GW_new, the Γ point alone, no spin, and Gaussian smearing of 0.1 eV), in a cell of 176 atoms at the lattice constants of r²SCAN. One atom of the relaxed crystal is given the kick, and our own velocity Verlet integrator moves the atoms on VASP's forces. Friction on the half of the atoms that lie farthest from the kick stands in for the rest of the crystal. A trajectory ends once every atom is back on a site of its own element, though not necessarily its first one, or once the damage has stopped changing. What is left is then relaxed, and counts as damage if an atom is still out of place and the cell lies over 0.5 eV above the perfect one. The kick is raised in strides of 20%, or more while no atom gets far, and the first stride that leaves damage is halved. Where an atom first went over 1.8 bonds and came back, at under two thirds of the threshold, the kicks 9.5% on either side are tried too. In this direction the damage was watched three times as long as in others, since that of one kick had healed, or seemed to change, after the usual time.", "limits": "The nuclei are classical and start at rest, with no thermal or zero-point motion, which would blur the threshold. The electrons stay in their lowest state without spin, so excited states and doping play no part. The cell as a whole is neutral, though a vacancy and an interstitial in it can take opposite charges. Damage counts as lasting if it's still there at the end, however small the barrier to its healing, so much of it may not survive at room temperature. A stronger kick doesn't always leave more damage, and a narrow window of damage can be missed between the kicks that were tried, or below them.", "tests_of_the_method": "The cell's size, the friction and the rules for ending a trajectory were tested without DFT, on 180 thresholds in eight classical models of Si, diamond, SiC, GaN, CdTe, quartz and MgO, against longer runs in cells of about 4,000 atoms with no friction, and with the damage relaxed in both. Of the thresholds for any damage, 60% were the same and 86% within 20%, but 8% differed by over a factor of 1.5, and those for a vacancy and an interstitial did about as well. In the same models a search in steps of 9.5% found a lower window of damage in a tenth of the cases, a median 30% lower. The PAW files' errors at short range are from two free atoms' energy in r²SCAN, in VASP at 400 eV, less that with all electrons, in PySCF. Of 24 relaxed vacancy–interstitial pairs that were drawn at random (in Al2O3, AlN, GaAs, Ge, MgO, Si3N4, SiC, SiGe, SiO2), and run for 0.5 ps at about 250 K, 24 lasted. ", "lab_check": "In crystals of this sort these thresholds haven't been checked against measurements. In oxides, the same method's least thresholds for O came out 60% and 72% under two measured ones.", "crystal_in_r²SCAN": {"name": "AlF3 (α-AlF₃ structure)", "axes_in_which_directions_are_indexed_Å": {"a": [4.844, 0.0, 0.0], "b": [-2.422, 4.195, 0.0], "c": [0.0, 0.0, 12.475]}, "volume_per_atom_Å³": 10.56, "masses_Da": {"Al": 26.98, "F": 19.0}, "shortest_distance_between_the_supercell's_images_Å": 12.9, "the_struck_atom's_bonds_Å": {"F": [1.8, 1.8, 1.8, 1.8, 1.8, 1.8]}, "the_struck_atom's_Bader_charge": 2.58, "mean_Bader_charges": {"Al": 2.58, "F": -0.86}}, "direction": {"name": "random direction 4, along [1 −0.14 −0.86 −0.18], 22° from pointing at a bonded neighbour", "unit_vector": [0.889, 0.37, -0.269], "atoms_near_its_line": [{"element": "F", "ahead_Å": 0.19, "aside_Å": 1.79}, {"element": "F", "ahead_Å": 0.64, "aside_Å": 1.68}, {"element": "F", "ahead_Å": 1.67, "aside_Å": 0.67}, {"element": "Al", "ahead_Å": 3.23, "aside_Å": 1.31}, {"element": "F", "ahead_Å": 4.11, "aside_Å": 0.49}]}, "threshold_displacement_energy_in_r²SCAN": {"for_any_lasting_damage": {"eV": 59.0, "between_eV": [56.3, 61.6]}, "for_a_vacancy_and_an_interstitial": {"eV": 59.0, "between_eV": [56.3, 61.6]}, "about": "Each is the middle of the two kicks that it lies between. The second needs an empty site: one that is left over when as many sites as possible are each given an atom of their own, within 0.8 of their shortest bond, or 0.65 for an atom of another element that has a nearer site. In this open network, an atom with up to four neighbours also fills its first site while it keeps half of them, and has no bond to its own element. And a left-over site with up to four neighbours counts as empty only if the changes in all the atoms' coordination numbers, taken without sign and with 2 more for each bond between anions, add up to more than its own number of neighbours. Otherwise the network is taken to have only switched bonds. The second is usually sought up to three times the first, or 153 eV. The first also counts switched bonds and swapped atoms, if they cost over 0.5 eV. Either counts damage among any of the crystal's elements, and not only the struck one."}, "kicks_tried_in_r²SCAN": [{"kick_eV": 11.9, "outcome": "no damage: the crystal healed", "farthest_move_of_the_struck_atom_Å": 0.98, "most_kinetic_energy_of_another_atom_eV": 4.8, "fs": 90, "steps": 35, "drift_in_energy_as_percent_of_the_kick": 0.9}, {"kick_eV": 17.2, "outcome": "no damage: the crystal healed", "farthest_move_of_the_struck_atom_Å": 1.46, "most_kinetic_energy_of_another_atom_eV": 7.3, "fs": 135, "steps": 53, "drift_in_energy_as_percent_of_the_kick": 0.6}, {"kick_eV": 20.6, "outcome": "no damage: the crystal healed", "farthest_move_of_the_struck_atom_Å": 2.05, "most_kinetic_energy_of_another_atom_eV": 8.9, "fs": 170, "steps": 67, "drift_in_energy_as_percent_of_the_kick": 0.1}, {"kick_eV": 24.8, "outcome": "no damage: the crystal healed", "farthest_move_of_the_struck_atom_Å": 2.35, "most_kinetic_energy_of_another_atom_eV": 10.6, "fs": 155, "steps": 67, "drift_in_energy_as_percent_of_the_kick": -0.1}, {"kick_eV": 29.7, "outcome": "no damage: the crystal healed", "farthest_move_of_the_struck_atom_Å": 2.65, "most_kinetic_energy_of_another_atom_eV": 12.8, "fs": 222, "steps": 93, "drift_in_energy_as_percent_of_the_kick": 0.1}, {"kick_eV": 35.7, "outcome": "no damage: the crystal healed", "farthest_move_of_the_struck_atom_Å": 3.22, "most_kinetic_energy_of_another_atom_eV": 15.2, "fs": 221, "steps": 97, "drift_in_energy_as_percent_of_the_kick": -0.1}, {"kick_eV": 42.8, "outcome": "no damage: the crystal healed", "farthest_move_of_the_struck_atom_Å": 4.1, "most_kinetic_energy_of_another_atom_eV": 18.1, "fs": 374, "steps": 147, "drift_in_energy_as_percent_of_the_kick": -0.2}, {"kick_eV": 51.4, "outcome": "no damage: the crystal healed", "farthest_move_of_the_struck_atom_Å": 4.37, "most_kinetic_energy_of_another_atom_eV": 21.2, "fs": 483, "steps": 176, "drift_in_energy_as_percent_of_the_kick": -0.3}, {"kick_eV": 56.3, "outcome": "no damage: the crystal healed", "farthest_move_of_the_struck_atom_Å": 4.45, "most_kinetic_energy_of_another_atom_eV": 23.1, "fs": 1034, "steps": 317, "drift_in_energy_as_percent_of_the_kick": -0.7}, {"kick_eV": 61.6, "outcome": "damage (empty sites: 2 Al and 1 F; atoms between sites or sharing one: 2 Al and 2 F; atoms that are shifted, but keep their neighbours: 1 F)", "farthest_move_of_the_struck_atom_Å": 4.53, "most_kinetic_energy_of_another_atom_eV": 24.9, "stored_energy_eV": 13.77, "fs": 749, "steps": 243, "drift_in_energy_as_percent_of_the_kick": -0.5}], "course_of_the_weakest_damaging_kick_in_r²SCAN": {"kick_eV": 61.6, "columns": ["fs", "the struck atom's distance from its site, Å", "its kinetic energy, eV", "the cell's potential energy, eV"], "rows": [[3.22, 0.66, 51.82, 9.26], [4.88, 0.95, 35.58, 20.08], [7.44, 1.3, 24.91, 12.44], [10.99, 1.71, 22.59, 16.9], [16.67, 2.36, 19.73, 24.21], [24.13, 3.18, 16.2, 23.02], [36.37, 4.02, 5.52, 30.6], [53.87, 4.27, 0.17, 36.87], [80.79, 4.02, 0.57, 40.55], [120.98, 4.08, 1.3, 36.42], [182.84, 3.04, 0.14, 29.12], [270.91, 3.05, 0.14, 27.0], [405.76, 3.23, 0.24, 22.44], [610.08, 3.74, 0.04, 18.35]], "highest_potential_energy": {"eV": 40.68, "as_percent_of_the_kick": 66, "fs": 78.2, "the_struck_atom's_distance_from_its_site_Å": 3.99}, "most_kinetic_energy_of_another_atom": {"element": "F", "eV": 24.89, "fs": 8.2}, "closest_approaches_Å": {"Al–Al": 2.24, "Al–F": 1.09, "F–F": 1.28}, "error_of_the_PAW_files_for_two_free_atoms_that_close_as_percent_of_the_kick": {"Al–F": -1.4, "F–F": 0.1}}, "what_it_leaves_in_r²SCAN": {"kick_eV": 61.6, "the_struck_atom_ends": "between sites, 3.7 Å from its start", "empty_sites": [{"element": "Al", "from_the_struck_atom's_site_Å": 0.0}, {"element": "F", "from_the_struck_atom's_site_Å": 1.8}, {"element": "Al", "from_the_struck_atom's_site_Å": 5.97}], "atoms_out_of_place": 5, "those_atoms": [{"atom": "the struck Al (number 0)", "moved_Å": 3.67, "nearest_site": "F", "from_that_site_Å": 1.67, "from_the_nearest_empty_site_or_its_periodic_image_Å": 2.32, "neighbours_Å": [["F", 1.74], ["F", 1.75], ["F", 1.77], ["F", 1.82], ["F", 1.88], ["F", 1.98], ["Al", 2.75]]}, {"atom": "another Al (number 137)", "moved_Å": 1.63, "nearest_site": "F", "from_that_site_Å": 1.51, "from_the_nearest_empty_site_or_its_periodic_image_Å": 1.63, "neighbours_Å": [["F", 1.65], ["F", 1.67], ["F", 1.69], ["F", 1.75], ["Al", 2.79]]}, {"atom": "another F (number 139)", "moved_Å": 1.62, "nearest_site": "F", "from_that_site_Å": 1.1, "from_the_nearest_empty_site_or_its_periodic_image_Å": 4.23, "neighbours_Å": [["Al", 1.72], ["Al", 1.99]]}, {"atom": "another F (number 165)", "moved_Å": 1.16, "nearest_site": "F", "from_that_site_Å": 1.16, "from_the_nearest_empty_site_or_its_periodic_image_Å": 4.82, "neighbours_Å": [["Al", 1.73]]}, {"atom": "another F (number 5)", "moved_Å": 0.95, "nearest_site": "F", "from_that_site_Å": 0.95, "from_the_nearest_empty_site_or_its_periodic_image_Å": 2.38, "neighbours_Å": [["Al", 1.75], ["Al", 2.03]], "note": "It keeps the neighbours that it started with."}], "atoms_that_took_a_like_atom's_site": 2, "stored_energy_eV": 13.77, "stored_as_percent_of_the_kick": 22}, "energies_by_method": {"about": "Single points in VASP, without spin, on the r²SCAN structures from the kick of 61.6 eV, each less the perfect cell's energy in the same method. They show how far the methods agree on the energies behind the threshold, and aren't thresholds themselves.", "potential_energy_of_its_highest_frame": {"r²SCAN": {"eV": 40.68}, "PBEsol": {"eV": 38.43, "percent_over_r²SCAN": -5.5}, "RPBE": {"eV": 38.92, "percent_over_r²SCAN": -4.3}, "HSE06": {"eV": 41.08, "percent_over_r²SCAN": 1.0}, "with_other_settings": {"r²SCAN on four k-points": {"eV": 40.68, "percent_over_r²SCAN": 0.0}, "r²SCAN at 900 eV, with the PAW files Al_GW, F_h_GW": {"eV": 40.66, "percent_over_r²SCAN": 0.0}}, "the_methods_agree_on_its_sign": true}, "energy_stored_in_the_relaxed_damage": {"r²SCAN": {"eV": 13.77}, "PBEsol": {"eV": 13.15, "percent_over_r²SCAN": -4.5}, "RPBE": {"eV": 13.38, "percent_over_r²SCAN": -2.8}, "HSE06": {"eV": 13.81, "percent_over_r²SCAN": 0.3}, "with_other_settings": {"r²SCAN on four k-points": {"eV": 13.77, "percent_over_r²SCAN": 0.0}, "r²SCAN at 900 eV, with the PAW files Al_GW, F_h_GW": {"eV": 13.82, "percent_over_r²SCAN": 0.3}}, "the_methods_agree_on_its_sign": true}, "spin": "In r²SCAN, a start from parallel moments on the atoms around the damage finds no lower state with spin."}, "projectiles_from_r²SCAN's_threshold_for_any_damage": {"about": "The least energy with which each could hand a free atom of this element 59.0 eV, in one head-on collision. These aren't a real ion's thresholds: it loses energy on its way in and pushes on several atoms at once, but in a compound can hand on more by way of another element's atom.", "ions_eV": {"H": 425.0, "He": 131.0, "B": 72.2, "F": 60.8, "Ar": 61.3, "As": 75.8, "Xe": 104.0}, "electron_keV": 490.0}, "doubts": ["Some of these results are doubtful; see the notes after them."], "structures": {"about": "Lengths are in Å, positions are Cartesian, and atoms are counted from 0.", "primitive_cell": {"symbols": ["Al", "Al", "F", "F", "F", "F", "F", "F"], "cell": [[2.422, 1.3984, 4.1584], [-2.422, 1.3984, 4.1584], [0.0, -2.7967, 4.1584]], "positions": [[0.0, 0.0, 6.2376], [0.0, 0.0, 0.0], [-0.4481, -1.3984, 5.198], [1.435, 0.3111, 5.198], [-0.987, 1.0872, 5.198], [0.4481, 1.3984, 7.2772], [-1.435, -0.3111, 7.2772], [0.987, -1.0872, 7.2772]]}, "struck_atom_of_the_primitive_cell": 0, "supercell_in_primitive_vectors": [[0, 3, -2], [-2, 0, 3], [2, 1, 0]], "struck_atom_of_the_supercell": {"number": 0, "starts_at": [-4.844, -2.797, 10.396]}, "supercell_after_the_kick_of_61.6_eV": {"symbols": ["Al", "Al", "F", "F", "F", "F", "F", "F", "Al", "Al", "F", "F", "F", "F", "F", "F", "Al", "Al", "F", "F", "F", "F", "F", "F", "Al", "Al", "F", "F", "F", "F", "F", "F", "Al", "Al", "F", "F", "F", "F", "F", "F", "Al", "Al", "F", "F", "F", "F", "F", "F", "Al", "Al", "F", "F", "F", "F", "F", "F", "Al", "Al", "F", "F", "F", "F", "F", "F", "Al", "Al", "F", "F", "F", "F", "F", "F", "Al", "Al", "F", "F", "F", "F", "F", "F", "Al", "Al", "F", "F", "F", "F", "F", "F", "Al", "Al", "F", "F", "F", "F", "F", "F", "Al", "Al", "F", "F", "F", "F", "F", "F", "Al", "Al", "F", "F", "F", "F", "F", "F", "Al", "Al", "F", "F", "F", "F", "F", "F", "Al", "Al", "F", "F", "F", "F", "F", "F", "Al", "Al", "F", "F", "F", "F", "F", "F", "Al", "Al", "F", "F", "F", "F", "F", "F", "Al", "Al", "F", "F", "F", "F", "F", "F", "Al", "Al", "F", "F", "F", "F", "F", "F", "Al", "Al", "F", "F", "F", "F", "F", "F", "Al", "Al", "F", "F", "F", "F", "F", "F"], "cell": [[-7.2661, 9.7886, 4.1584], [-4.8441, -11.1869, 4.1584], [2.422, 4.1951, 12.4751]], "positions": [[-1.71, -1.33, 11.63], [-4.95, -2.82, 4.25], [-5.37, -4.23, 9.24], [-2.38, -2.88, 7.73], [-5.67, -1.49, 9.19], [-3.46, -1.25, 11.56], [-6.4, -2.92, 11.58], [-3.79, -4.05, 11.58], [-4.88, -5.6, 14.6], [-4.92, -5.57, 8.38], [-5.3, -7.02, 13.59], [-3.35, -5.48, 13.71], [-5.81, -4.54, 13.56], [-4.38, -4.22, 15.64], [-6.3, -5.89, 15.65], [-3.91, -6.74, 15.74], [-7.22, -1.42, 14.5], [-7.15, -1.44, 8.38], [-7.79, -2.84, 13.63], [-5.74, -1.14, 13.46], [-8.19, -0.34, 13.45], [-6.76, 0.01, 15.51], [-8.67, -1.64, 15.6], [-6.26, -2.49, 15.58], [-9.67, 2.82, 14.54], [-9.6, 2.8, 8.3], [-10.06, 1.41, 13.49], [-8.2, 3.12, 13.52], [-10.64, 3.88, 13.5], [-9.14, 4.13, 15.65], [-11.11, 2.49, 15.59], [-8.68, 1.69, 15.57], [-9.61, 0.02, 18.57], [-9.64, 0.01, 12.45], [-10.16, -1.38, 17.62], [-8.19, 0.28, 17.6], [-10.65, 1.11, 17.63], [-9.27, 1.39, 19.72], [-11.14, -0.24, 19.65], [-8.77, -1.06, 19.7], [0.04, 0.08, 6.22], [0.07, 0.06, -0.05], [-0.38, -1.18, 5.06], [1.48, 0.42, 5.25], [-1.03, 1.18, 5.29], [0.43, 1.41, 7.33], [-1.38, -0.43, 7.3], [1.01, -1.06, 7.22], [-2.47, 1.53, 10.36], [-2.46, 1.5, 4.22], [-3.0, 0.13, 9.28], [-1.01, 1.73, 9.35], [-3.4, 2.62, 9.37], [-1.92, 2.83, 11.47], [-3.84, 1.19, 11.47], [-1.51, 0.38, 11.33], [-2.48, -1.42, 14.67], [-2.57, -1.25, 8.26], [-2.89, -2.88, 13.66], [-1.25, -1.15, 13.33], [-3.46, -0.23, 13.7], [-1.95, 0.04, 15.62], [-3.88, -1.7, 15.69], [-1.41, -2.43, 15.64], [-2.41, -4.16, 18.75], [-2.52, -4.38, 12.6], [-2.84, -5.64, 17.71], [-0.98, -3.78, 17.72], [-3.44, -3.15, 17.7], [-2.0, -2.82, 19.82], [-3.87, -4.5, 19.77], [-1.42, -5.27, 19.75], [-4.83, 5.6, 10.34], [-4.85, 5.55, 4.14], [-5.33, 4.19, 9.35], [-3.39, 5.91, 9.35], [-5.86, 6.71, 9.38], [-4.41, 6.98, 11.43], [-6.26, 5.26, 11.42], [-3.87, 4.49, 11.42], [-4.84, 2.8, 14.55], [-4.84, 2.81, 8.3], [-5.3, 1.42, 13.49], [-3.38, 3.09, 13.53], [-5.81, 3.92, 13.5], [-4.38, 4.2, 15.6], [-6.29, 2.53, 15.56], [-3.91, 1.68, 15.62], [-4.88, -0.05, 18.75], [-4.77, -0.01, 12.49], [-5.37, -1.43, 17.68], [-3.44, 0.23, 17.68], [-5.81, 1.05, 17.62], [-4.41, 1.37, 19.72], [-6.35, -0.31, 19.72], [-3.95, -1.22, 19.71], [-4.85, -2.73, 22.89], [-4.88, -2.82, 16.67], [-5.37, -4.15, 21.86], [-3.42, -2.57, 21.85], [-5.86, -1.7, 21.82], [-4.39, -1.38, 23.92], [-6.24, -3.15, 23.93], [-3.86, -3.87, 23.93], [-7.16, 6.82, 14.52], [-7.34, 7.02, 8.45], [-7.76, 5.6, 13.47], [-5.92, 7.36, 13.43], [-8.81, 8.06, 13.85], [-7.13, 8.32, 15.45], [-8.7, 6.67, 15.72], [-6.27, 5.81, 15.58], [-7.19, 4.15, 18.72], [-7.25, 4.14, 12.42], [-7.67, 2.76, 17.67], [-5.78, 4.52, 17.68], [-8.24, 5.24, 17.69], [-6.85, 5.51, 19.82], [-8.69, 3.88, 19.71], [-6.26, 3.06, 19.77], [-7.26, 1.31, 22.87], [-7.21, 1.4, 16.57], [-7.76, 0.02, 21.71], [-5.84, 1.71, 21.85], [-8.32, 2.42, 21.84], [-6.93, 2.74, 23.93], [-8.81, 0.9, 23.82], [-6.33, 0.27, 23.93], [-0.23, 2.96, 14.82], [-0.01, 2.85, 8.3], [-0.57, 1.5, 13.67], [1.41, 2.83, 13.47], [-0.99, 3.94, 13.58], [0.47, 4.3, 15.63], [-1.63, 2.61, 15.73], [0.82, 1.86, 15.68], [-0.07, 0.03, 18.81], [0.95, 1.21, 13.0], [-0.21, -1.26, 17.55], [1.97, -0.15, 16.21], [-1.06, 1.14, 17.75], [1.36, 0.87, 18.22], [-1.52, -0.47, 19.62], [0.99, -1.09, 19.76], [-2.44, 7.0, 14.54], [-2.36, 7.08, 8.26], [-2.92, 5.58, 13.52], [-1.02, 7.24, 13.48], [-3.45, 8.08, 13.49], [-1.94, 8.42, 15.48], [-3.9, 6.68, 15.5], [-1.46, 5.92, 15.6], [-2.5, 4.24, 18.7], [-2.46, 4.22, 12.48], [-2.98, 2.79, 17.72], [-1.01, 4.5, 17.66], [-3.34, 5.36, 17.61], [-1.93, 5.58, 19.76], [-3.96, 3.98, 19.65], [-1.51, 3.13, 19.71], [-4.6, 8.48, 18.9], [-4.81, 8.42, 12.39], [-5.27, 7.04, 17.58], [-3.46, 8.52, 17.37], [-5.61, 9.67, 17.83], [-3.32, 9.55, 19.38], [-6.26, 7.84, 19.52], [-3.86, 7.13, 19.76], [-4.77, 5.52, 22.84], [-4.81, 5.63, 16.66], [-5.3, 4.19, 21.82], [-3.32, 5.88, 21.85], [-5.76, 6.67, 21.82], [-4.36, 6.94, 23.9], [-6.21, 5.24, 23.89], [-3.72, 4.43, 23.87]]}}, "notes_on_the_results": {"doubts": ["At 61.6 eV one of the 3 sites that count as empty has its own atom only 0.90 bonds away, so there may be one vacancy fewer."]}, "run_times": ["r²SCAN relaxation of the crystal's own cell in VASP (8 atoms): 369 s on 16 vCPUs (Intel Xeon).", "r²SCAN relaxation in VASP (176 atoms): 437 s on 32 vCPUs (Intel Xeon).", "a leg of a r²SCAN trajectory in VASP, 27 runs (176 atoms): 452 to 3,901 s each on 32 vCPUs (AMD EPYC, Intel Xeon).", "r²SCAN relaxation after a trajectory, in VASP (176 atoms): 1,036 s on 32 vCPUs (AMD EPYC).", "single points in VASP (r²SCAN, PBEsol, RPBE), 3 runs (176 atoms): 239 to 376 s each on 32 vCPUs (AMD EPYC, Intel Xeon).", "single point in VASP (r²SCAN), 7 runs (176 atoms): 243 to 738 s each on 32 vCPUs (AMD EPYC, Intel Xeon).", "single points in VASP (r²SCAN, HSE06), 3 runs (176 atoms): 1,031 to 1,565 s each on 32 vCPUs (AMD EPYC, Intel Xeon).", "r²SCAN single point in VASP, with Bader's charges by critic2 (176 atoms): 209 s on 32 vCPUs (AMD EPYC)."]}